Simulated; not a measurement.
{"formula": "CsPbBr3", "space_group": "P4/mbm", "property": "Seebeck coefficient against doping and temperature", "of": {"carriers": "electrons"}, "method": {"name": "Boltzmann equation at a constant relaxation time, on HSE06's bands with spin–orbit coupling, as our own script fitted them to its levels and r²SCAN's", "program": "The DFT code and BoltzTraP2 26.3.1", "known_error": "In our only tests with gaps over 1 eV in r²SCAN, on three oxides and TiCoSb, whose gaps reach 2.2 eV, it fell short of all 14 measured coefficients, typically by a third. Our checks add no k-points between the lines that a note describes, so a value can occasionally be off by several times what they show, above all where many bands cross near an edge, as in a supercell."}, "notes": ["Each mass is that of one parabolic band with as many electrons and the same conductivity or Seebeck coefficient.", "The values without an axis are for grains of all orientations side by side.", "While one sign of carrier conducts, the coefficient depends on how the relaxation time changes with energy, and not on its length. The second set of values has scattering in proportion to the density of states, which in doped crystals missed measurements by more, nearly always falling short, and sometimes had the wrong sign.", "Doping only moves the Fermi level in the static crystal's bands, which is crude at 10²¹ per cm³. Phonon drag and polarons are left out, and whether the crystal can be so doped or so heated isn't calculated.", "The remaining notes are on the crystal's structure and ground state.", "Without spin–orbit coupling, the gap in r²SCAN+rVV10 of a halide of Tl or Pb is typically about 10% too narrow.", "With spin–orbit coupling a gap in r²SCAN+rVV10 is usually too narrow, so it needn't be nearer the real one than the gap without."], "caution": "Some of these results are doubtful; see the notes after them.", "structure": {"cell": {"a": 8.115, "c": 5.999}, "sites": [["Cs", "2c", 0, 0.5, 0.5], ["Pb", "2a", 0, 0, 0], ["Br", "2b", 0, 0, 0.5], ["Br", "4g", 0.1837, 0.6837, 0]], "relaxed_in": "r²SCAN+rVV10", "starting_structure": "a calculated one from the Materials Cloud three-dimensional crystals database, as copied in the data set Massive Atomic Diversity"}, "values": {"net_doping_per_cm3": [1e+18, 1e+19, 1e+20, 1e+21], "seebeck_coefficient_microvolt_per_K": {"300 K": [-292, -122, -37, null], "600 K": [-388, -201, -74, null], "900 K": [-450, -258, -111, null]}, "seebeck_coefficient_with_scattering_by_density_of_states_microvolt_per_K": {"300 K": [-241, -79, -9, null], "600 K": [-327, -143, -24, null], "900 K": [-380, -189, -43, null]}, "seebeck_coefficient_by_axis_microvolt_per_K": {"a": {"300 K": [-291, -120, -36, null], "600 K": [-386, -199, -72, null], "900 K": [-447, -256, -108, null]}, "c": {"300 K": [-293, -123, -38, null], "600 K": [-390, -203, -76, null], "900 K": [-453, -262, -114, null]}}, "conductivity_over_relaxation_time_1e18_per_ohm_m_s": {"300 K": [0.13, 1.2, 9.1, null], "600 K": [0.12, 1.1, 8.9, null], "900 K": [0.11, 1.0, 8.5, null]}, "conductivity_over_relaxation_time_by_axis_1e18_per_ohm_m_s": {"a": {"300 K": [0.11, 1.0, 7.2, null], "600 K": [0.096, 0.92, 7.0, null], "900 K": [0.086, 0.83, 6.7, null]}, "c": {"300 K": [0.18, 1.7, 13, null], "600 K": [0.16, 1.6, 13, null], "900 K": [0.15, 1.4, 12, null]}}, "undoped_seebeck_coefficient_microvolt_per_K": {"600 K": 1, "900 K": -6}, "undoped_seebeck_coefficient_with_scattering_by_density_of_states_microvolt_per_K": {"600 K": 36, "900 K": 20}, "undoped_seebeck_coefficient_by_axis_microvolt_per_K": {"a": {"600 K": 87, "900 K": 64}, "c": {"600 K": -118, "900 K": -103}}, "undoped_conductivity_over_relaxation_time_1e18_per_ohm_m_s": {"600 K": 3.9e-06, "900 K": 0.00054}, "undoped_conductivity_over_relaxation_time_by_axis_1e18_per_ohm_m_s": {"a": {"600 K": 3.4e-06, "900 K": 0.00047}, "c": {"600 K": 4.9e-06, "900 K": 0.00068}}, "undoped_carriers_of_each_sign_per_cm3": {"600 K": 16000000000000.0, "900 K": 2500000000000000.0}, "fermi_level_above_the_conduction_band_bottom_eV": {"300 K": [-0.02, 0.07, 0.3, null], "600 K": [-0.1, 0.04, 0.29, null], "900 K": [-0.21, -0.02, 0.26, null]}, "conductivity_mass_in_electron_masses": {"300 K": [0.21, 0.23, 0.31, null], "600 K": [0.24, 0.25, 0.32, null], "900 K": [0.26, 0.27, 0.33, null]}, "seebeck_mass_in_electron_masses": {"300 K": [0.21, 0.21, 0.26, null], "600 K": [0.22, 0.22, 0.28, null], "900 K": [0.24, 0.24, 0.29, null]}, "highest_power_factor_over_relaxation_time_1e10_W_per_m_K2_s": {"300 K": 1.8, "600 K": 5.3, "900 K": 12}, "doping_at_that_power_factor_per_cm3": {"300 K": 8e+18, "600 K": 3e+20, "900 K": 3e+20}, "seebeck_coefficient_at_that_power_factor_microvolt_per_K": {"300 K": -133, "600 K": -51, "900 K": -76}, "with_a_coefficient_of_at_least_100_microvolt_per_K": {"highest_power_factor_over_relaxation_time_1e10_W_per_m_K2_s": {"600 K": 5.2, "900 K": 11}, "doping_at_that_power_factor_per_cm3": {"600 K": 3e+19, "900 K": 1e+20}, "seebeck_coefficient_at_that_power_factor_microvolt_per_K": {"600 K": -127, "900 K": -100}}, "gap_of_these_bands_eV": 1.34}, "ground_state": {"method": "r²SCAN+rVV10", "program": "dft", "energy_above_hull_meV_per_atom": 19, "magnetic_order": "none"}, "notes_on_the_results": {"notes": ["The bands are r²SCAN's, corrected by a fit to HSE06's own levels at 53 k-points. Near the edges the fit misses a point that is left out of it by about 1 meV, on average.", "The bands have a gap of 1.34 eV, against a gap of 1.10 eV in r²SCAN with spin–orbit coupling.", "Within 0.3 eV of their bottom, the conduction bands have minima at Z (one valley). Valleys with a barrier of under 15 meV between them count as one. Where two bands cross, the interpolation can make the crossing look like a valley.", "The sums count the calculated bands' states within 1.2 eV of the band edges, with BoltzTraP2's limit on the Fermi function's argument (fd._FD_XMAX) set to 60. For the second set, our script finds the mean squared velocity at each energy in bins of 0.005 meV, on up to eight randomly shifted k-meshes.", "BoltzTraP2 interpolated the bands from 260 k-points that symmetry leaves distinct, and misses further points near the edges by about 1 meV. The crystal's lattice planes lie up to 8.1 Å apart, so each k-point near a band edge was put on a line of 20 across the zone, at right angles to those planes. As a check, the sums were repeated with lines of half as many, with other random shifts. That changes the given tables of Seebeck coefficients and conductivities by 1% or less, with a coefficient's size taken as at least 86 μV/K and at most 500.", "The undoped values hang on the gap, and the coefficient above all on the assumption that electrons and holes have the same relaxation time. At 900 K the two sets disagree even in its sign, so the bands alone don't settle it. At 600 and 900 K they hold only for a perfect crystal, since a real one's defects can outnumber so few carriers. At 300 K so few carriers cross the gap that they aren't given.", "A null Seebeck coefficient at one doping is where the Fermi level would lie over 0.5 eV beyond the gap, which wasn't calculated.", "The highest power factor is sought among the dopings of 10¹⁷ to 10²¹ per cm³ that give the coefficient the carriers' own sign, and leave the Fermi level within 0.5 eV of the gap. At 600 and 900 K it is still rising at one of those limits. At 600 and 900 K its coefficient is under 100 μV/K in size, so the carriers' own conduction of heat would leave a poor thermoelectric.", "The remaining notes are on the crystal's structure and ground state.", "The crystal lies 19 meV per atom above another structure of this formula, one from the Materials Project in space group Pnma."]}, "run_times": {"this_property": ["r²SCAN single point, 2 runs (10 atoms): 7 s (24 k-points) and 12 s (175 k-points) on 4 vCPUs (AMD EPYC).", "r²SCAN single point with band energies (10 atoms, 24 k-points, bands at 59 k-points): 8 s on 16 vCPUs (AMD EPYC).", "r²SCAN single point with band energies (10 atoms, 24 k-points, bands at 15 k-points): 10 s on 4 vCPUs (AMD EPYC).", "r²SCAN+SOC single point with band energies, 4 runs (10 atoms, 24 k-points): from 7 s (bands at 5 k-points) to 35 s (bands at 61 k-points) on 16 vCPUs (Intel Xeon), summing to 69 s.", "Gaussian-process model of a hybrid's correction to the bands, 3 runs: 1 to 2 s each on 4 vCPUs (AMD EPYC), summing to 4 s.", "HSE06+SOC single point with band energies, 2 runs (10 atoms, 8 k-points, light settings): 2.8 min (bands at 28 k-points) and 4.2 min (bands at 20 k-points) on 16 vCPUs (Intel Xeon).", "r²SCAN+SOC single point with band energies, 2 runs (10 atoms, 24 k-points, bands at 94 k-points): 34 to 39 s each on 16 vCPUs (Intel Xeon).", "BoltzTraP2, band interpolation and Boltzmann transport, 2 runs (10 atoms, 4 bands): 4 s (260 irreducible k-points) and 4 s (183 irreducible k-points) on 4 vCPUs (AMD EPYC).", "BoltzTraP2, band interpolation and search for valleys (10 atoms, 4 bands, 78 irreducible k-points): 2 s on 4 vCPUs (AMD EPYC).", "Together these used 2.6 vCPU-hours."]}}